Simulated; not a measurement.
{"material": "TaPt₃ on 6H-SiC(0001)", "family": "contacts to silicon carbide", "design": {"semiconductor": "6H-SiC", "face": "(0001)", "contact": "TaPt3"}, "name": "TaPt₃ on 6H-SiC(0001)", "semiconductor": "6H-SiC", "semiconductor_face": "(0001)", "contact": "TaPt3", "contact_structure": "relaxed from COD 1523695", "contact_space_group": "P2_1/m", "spin": "none, so any magnetic order is left out", "terminating_element": null, "segregated_element": null, "method": "Periodic cells of alternating semiconductor and contact, each with two interfaces and its own orientation of the contact, which takes the strain. The learned potential PET-MAD chose each cell's endings and arrangement. Our DFT code then relaxed all but the semiconductor's middle in r²SCAN (PAW, 480 eV). A barrier joins r²SCAN's Fermi level to the bulk's HSE06 band edges through the electrostatic potential in that middle, with spin–orbit coupling in the valence edge. It is the named face's, and the interface energy is the mean of that face's and the opposite one's. The interface energy is against the bulk semiconductor and the strained contact, whose strain energy is the learned potential's, at the chemical potentials given, which are in the middle of any range that is left free, and against the pure element for any added atoms. That with no reservoir has each cell at the potentials that favour it least, of those that the two crystals allow. A relaxation has settled once its forces are under 0.12 eV/Å and the next step promises under 0.03 eV, or once they are under 0.35 eV/Å and two steps have gained under 0.03 eV.", "check_against_measurements": {"summary": "This method failed its comparison with measurements on such contacts. Against 8 published barriers of cleanly laid or reacted contacts on bare 6H-SiC, it was 0.39 eV off (root mean square), and 0.18 eV too high on average. Seven more, on oxygen-covered 3C-SiC, were 0.71 eV too low. Over all 15, the difference between two contacts was 0.51 eV off, which is worse than the 0.41 eV of predicting none, and had the right sign in only 12 of 23 pairs that differ by 0.2 eV or more. Most compounds, and interface energies, are unchecked. The calculated gaps are 0.11 to 0.14 eV under the measured ones in Hara's thesis (Kyoto University). So these values are this method's, and aren't known to be a real contact's.", "properties": {}}, "notes": ["with one cell, the barrier is that of the arrangement found, and another search could give a different one", "on this polar face the barrier is rough, as the potential's slope in the semiconductor's middle is followed in a straight line to the face", "every interface is clean and at 0 K; the search lets the outer 3 to 4 Å of each crystal mix, which for a reactive metal can take up most or all of the contact, as that may be only 11 Å thick", "the search is short and can miss the lowest arrangement, and the barriers have no image lowering or band bending", "the k-mesh is shifted to leave out the zone's centre, so states at a band's very edge aren't sampled; a negative barrier means that the Fermi level lies in the band, and its size is rough", "VASP supplied the band edges' small steps from the k-mesh to the true extrema, and the spin–orbit shift", "the search could add or remove outer atoms, so the element that meets the contact needn't be the one that usually ends this face"], "electron_barrier_eV": 1.25, "hole_barrier_eV": 1.66, "hse06_band_gap_eV": 2.91, "interface_energy_J_per_m2": 1.28, "interface_energy_with_no_reservoir_J_per_m2": 2.1, "values_are": "means over the cells", "cells_without_a_result": 0, "barrier_standard_error_eV": 0.27, "barrier_standard_error_is": "from the 0.27 eV by which such a contact's cells usually scatter", "chemical_potentials_against_the_elements_eV": {"Si": -0.36, "C": -0.36, "Ta": -1.54, "Pt": -0.51}, "cells": [{"contact_face": "(100)", "contact_strains_percent": [-1.0, -4.2], "area_angstrom2": 49.2, "formula": "C48Pt35Si55Ta10", "electron_barrier_eV": 1.25, "hole_barrier_eV": 1.66, "interface_energy_J_per_m2": 1.28, "rough_electron_barrier_at_the_opposite_face_eV": 0.94, "k_mesh": [6, 4, 1], "largest_force_eV_per_angstrom": 0.031, "relaxation_settled": true, "thickest_mixed_layer_angstrom": 0.4, "contact_atoms": 45, "contact_atoms_over_3.6_angstrom_from_the_semiconductors": 29, "structure_from_the_learned_potential": {"lattice_angstrom": [[0.0, 5.329, 0.0], [-9.23, 0.0, 0.0], [-0.503, -0.202, 36.626]], "species": ["Pt", "Pt", "Ta", "Pt", "Pt", "Pt", "Ta", "Pt", "Pt", "Pt", "Pt", "Pt", "Si", "Si", "Si", "Si", "Si", "Si", "C", "C", "C", "C", "C", "C", "Si", "Si", "Si", "Si", "Si", "Si", "C", "C", "C", "C", "C", "C", "Si", "Si", "Si", "Si", "Si", "Si", "C", "C", "C", "C", "C", "C", "Si", "Si", "Si", "Si", "Si", "Si", "C", "C", "C", "C", "C", "C", "Si", "Si", "Si", "Si", "Si", "Si", "C", "C", "C", "C", "C", "C", "Si", "Si", "Si", "Si", "Si", "Si", "C", "C", "C", "C", "C", "C", "Si", "Si", "Si", "Si", "Si", "Si", "C", "C", "C", "C", "C", "C", "Si", "Si", "Si", "Si", "Si", "Si", "C", "C", "C", "C", "C", "C", "Si", "Si", "Si", "Si", "Si", "Si", "Pt", "Si", "Pt", "Pt", "Pt", "Pt", "Ta", "Pt", "Pt", "Pt", "Pt", "Ta", "Pt", "Pt", "Ta", "Pt", "Pt", "Ta", "Pt", "Pt", "Ta", "Pt", "Pt", "Pt", "Pt", "Pt", "Pt", "Ta", "Pt", "Pt", "Ta", "Pt", "Pt", "Ta"], "cartesian_positions_angstrom": [[-5.08, 4.038, -13.99], [-5.129, 1.377, -13.745], [-2.7, 2.738, -13.76], [-2.64, 0.068, -13.751], [-0.238, 1.417, -13.339], [-0.185, 4.038, -13.175], [-6.561, 5.092, -11.959], [-4.662, 3.064, -11.395], [-7.359, 2.42, -11.362], [-1.801, 2.483, -11.203], [-2.84, 5.169, -11.11], [-9.159, 0.325, -10.993], [-5.856, 1.557, -9.796], [-4.747, 4.753, -9.78], [-3.384, 1.663, -9.75], [-7.86, 4.228, -9.727], [-1.265, 4.251, -9.693], [-9.176, 2.161, -9.649], [-6.157, 1.77, -7.909], [-4.635, 4.448, -7.906], [-3.092, 1.783, -7.886], [-7.679, 4.433, -7.855], [-1.529, 4.43, -7.85], [-9.221, 1.785, -7.813], [-3.081, -0.003, -7.26], [-4.628, 2.671, -7.255], [-6.158, 0.004, -7.237], [-9.221, 0.001, -7.226], [-1.547, 2.657, -7.218], [-7.676, 2.663, -7.216], [-6.153, 5.334, -5.351], [-7.682, 2.662, -5.336], [-3.08, 5.328, -5.364], [-4.62, 2.67, -5.362], [0.002, -0.003, -5.34], [-1.546, 2.659, -5.338], [-7.688, 4.441, -4.71], [0.001, 1.774, -4.711], [-4.615, 4.442, -4.718], [-6.149, 1.778, -4.71], [-1.542, 4.44, -4.715], [-3.083, 1.775, -4.717], [-7.692, 4.441, -2.831], [0.0, 1.776, -2.831], [-4.615, 4.441, -2.831], [-6.153, 1.776, -2.831], [-1.538, 4.441, -2.831], [-3.077, 1.776, -2.831], [0.0, 3.553, -2.204], [-1.538, 0.888, -2.204], [-6.153, 3.553, -2.204], [-7.692, 0.888, -2.204], [-3.077, 3.553, -2.204], [-4.615, 0.888, -2.204], [0.0, 3.553, -0.317], [-1.538, 0.888, -0.317], [-6.153, 3.553, -0.317], [-7.692, 0.888, -0.317], [-3.077, 3.553, -0.317], [-4.615, 0.888, -0.317], [-6.153, 5.329, 0.314], [-7.692, 2.664, 0.314], [-3.077, 5.329, 0.314], [-4.615, 2.664, 0.314], [0.0, 0.0, 0.314], [-1.538, 2.664, 0.314], [-6.153, 5.329, 2.206], [-7.692, 2.664, 2.206], [-3.077, 5.329, 2.206], [-4.615, 2.664, 2.206], [0.0, 0.0, 2.206], [-1.538, 2.664, 2.206], [0.0, 3.553, 2.831], [-1.538, 0.888, 2.831], [-6.153, 3.553, 2.831], [-7.692, 0.888, 2.831], [-3.077, 3.553, 2.831], [-4.615, 0.888, 2.831], [-0.002, 3.559, 4.712], [-1.545, 0.892, 4.722], [-6.148, 3.551, 4.717], [-7.688, 0.894, 4.717], [-3.078, 3.548, 4.723], [-4.615, 0.881, 4.728], [-7.688, 4.443, 5.329], [-0.003, 1.782, 5.333], [-4.612, 4.43, 5.36], [-6.145, 1.779, 5.354], [-1.543, 4.442, 5.345], [-3.087, 1.775, 5.36], [-7.684, 4.445, 7.204], [-9.235, 1.787, 7.214], [-1.542, 4.443, 7.237], [-6.143, 1.783, 7.25], [-3.094, 1.778, 7.264], [-4.61, 4.426, 7.263], [-9.215, 5.337, 7.815], [-7.693, 2.674, 7.836], [-1.547, 2.659, 7.862], [-6.152, 5.328, 7.852], [-3.082, 5.332, 7.884], [-4.62, 2.662, 7.948], [-7.697, 2.679, 9.716], [-6.144, 0.002, 9.722], [-1.556, 2.656, 9.759], [-9.182, 0.02, 9.696], [-3.076, 0.004, 9.787], [-4.626, 2.658, 9.95], [-1.509, 4.449, 10.288], [-9.218, 1.788, 10.359], [-7.653, 4.443, 10.394], [-6.232, 1.733, 10.45], [-4.632, 4.499, 10.483], [-3.034, 1.75, 10.545], [-0.524, 4.934, 12.298], [-0.268, 2.521, 12.701], [-7.165, 1.298, 12.637], [-7.225, 3.936, 12.711], [-4.782, 5.186, 12.756], [-2.551, 1.471, 12.869], [-4.885, 2.624, 13.284], [-2.564, 4.093, 13.703], [-9.252, 1.171, 14.701], [-9.239, 3.843, 14.85], [-6.878, 2.547, 15.165], [-6.861, 5.219, 15.231], [-4.476, 1.181, 15.498], [-4.493, 3.876, 15.61], [-2.096, 5.216, 16.082], [-2.1, 2.497, 16.032], [-8.815, 5.226, 17.158], [-8.828, 2.541, 17.246], [-6.408, 3.883, 17.647], [-6.404, 1.22, 17.635], [-4.027, 2.54, 18.028], [-4.02, 5.222, 18.05], [-1.657, 1.213, 18.52], [-1.66, 3.885, 18.476], [-8.365, 1.209, 19.681], [-8.365, 3.858, 19.66], [-6.017, 2.528, 20.137], [-6.003, 5.211, 20.139], [-3.658, 1.213, 20.512], [-3.649, 3.867, 20.47], [-1.236, 5.201, 20.967], [-1.213, 2.562, 20.996], [-7.916, 5.182, 22.099], [-7.926, 2.517, 22.127]]}, "structure_relaxed_in_r2scan": {"lattice_angstrom": [[0.0, 5.329, 0.0], [-9.23, 0.0, 0.0], [-0.491, -0.177, 36.644]], "species": ["Pt", "Pt", "Ta", "Pt", "Pt", "Pt", "Ta", "Pt", "Pt", "Pt", "Pt", "Pt", "Si", "Si", "Si", "Si", "Si", "Si", "C", "C", "C", "C", "C", "C", "Si", "Si", "Si", "Si", "Si", "Si", "C", "C", "C", "C", "C", "C", "Si", "Si", "Si", "Si", "Si", "Si", "C", "C", "C", "C", "C", "C", "Si", "Si", "Si", "Si", "Si", "Si", "C", "C", "C", "C", "C", "C", "Si", "Si", "Si", "Si", "Si", "Si", "C", "C", "C", "C", "C", "C", "Si", "Si", "Si", "Si", "Si", "Si", "C", "C", "C", "C", "C", "C", "Si", "Si", "Si", "Si", "Si", "Si", "C", "C", "C", "C", "C", "C", "Si", "Si", "Si", "Si", "Si", "Si", "C", "C", "C", "C", "C", "C", "Si", "Si", "Si", "Si", "Si", "Si", "Pt", "Si", "Pt", "Pt", "Pt", "Pt", "Ta", "Pt", "Pt", "Pt", "Pt", "Ta", "Pt", "Pt", "Ta", "Pt", "Pt", "Ta", "Pt", "Pt", "Ta", "Pt", "Pt", "Pt", "Pt", "Pt", "Pt", "Ta", "Pt", "Pt", "Ta", "Pt", "Pt", "Ta"], "cartesian_positions_angstrom": [[-5.08, 4.022, -14.015], [-5.101, 1.353, -13.805], [-2.713, 2.69, -13.757], [-2.578, 0.002, -13.715], [-0.235, 1.394, -13.332], [-0.074, 4.013, -13.127], [-6.603, 5.066, -11.987], [-4.667, 3.037, -11.412], [-7.34, 2.387, -11.342], [-1.8, 2.491, -11.219], [-2.851, 5.157, -11.096], [-9.184, 0.359, -10.98], [-5.843, 1.558, -9.789], [-4.746, 4.742, -9.791], [-3.376, 1.661, -9.755], [-7.876, 4.242, -9.735], [-1.27, 4.259, -9.692], [-9.166, 2.189, -9.641], [-6.156, 1.772, -7.904], [-4.639, 4.447, -7.906], [-3.09, 1.784, -7.886], [-7.682, 4.436, -7.856], [-1.531, 4.433, -7.847], [-9.221, 1.792, -7.813], [-3.085, -0.001, -7.266], [-4.627, 2.672, -7.257], [-6.159, 0.004, -7.238], [-9.222, 0.004, -7.232], [-1.546, 2.662, -7.219], [-7.678, 2.668, -7.216], [-6.154, 5.335, -5.347], [-7.682, 2.665, -5.332], [-3.081, 5.329, -5.362], [-4.619, 2.671, -5.358], [0.002, -0.001, -5.34], [-1.545, 2.661, -5.335], [-7.69, 4.443, -4.713], [0.001, 1.775, -4.715], [-4.616, 4.444, -4.721], [-6.15, 1.779, -4.713], [-1.542, 4.442, -4.719], [-3.083, 1.775, -4.72], [-7.692, 4.441, -2.831], [0.0, 1.776, -2.831], [-4.615, 4.441, -2.831], [-6.153, 1.776, -2.831], [-1.538, 4.441, -2.831], [-3.077, 1.776, -2.831], [0.0, 3.553, -2.204], [-1.538, 0.888, -2.204], [-6.153, 3.553, -2.204], [-7.692, 0.888, -2.204], [-3.077, 3.553, -2.204], [-4.615, 0.888, -2.204], [0.0, 3.553, -0.317], [-1.538, 0.888, -0.317], [-6.153, 3.553, -0.317], [-7.692, 0.888, -0.317], [-3.077, 3.553, -0.317], [-4.615, 0.888, -0.317], [-6.153, 5.329, 0.314], [-7.692, 2.664, 0.314], [-3.077, 5.329, 0.314], [-4.615, 2.664, 0.314], [0.0, 0.0, 0.314], [-1.538, 2.664, 0.314], [-6.153, 5.329, 2.206], [-7.692, 2.664, 2.206], [-3.077, 5.329, 2.206], [-4.615, 2.664, 2.206], [0.0, 0.0, 2.206], [-1.538, 2.664, 2.206], [0.0, 3.553, 2.831], [-1.538, 0.888, 2.831], [-6.153, 3.553, 2.831], [-7.692, 0.888, 2.831], [-3.077, 3.553, 2.831], [-4.615, 0.888, 2.831], [-0.004, 3.557, 4.712], [-1.547, 0.892, 4.718], [-6.153, 3.552, 4.715], [-7.691, 0.894, 4.716], [-3.08, 3.551, 4.72], [-4.618, 0.882, 4.722], [-7.692, 4.445, 5.333], [-0.006, 1.779, 5.334], [-4.617, 4.433, 5.357], [-6.149, 1.78, 5.352], [-1.543, 4.445, 5.342], [-3.09, 1.777, 5.355], [-7.69, 4.446, 7.208], [-9.242, 1.782, 7.214], [-1.544, 4.447, 7.23], [-6.15, 1.783, 7.242], [-3.101, 1.778, 7.25], [-4.619, 4.43, 7.251], [-9.219, 5.334, 7.83], [-7.697, 2.672, 7.838], [-1.558, 2.663, 7.845], [-6.156, 5.333, 7.86], [-3.092, 5.331, 7.873], [-4.628, 2.666, 7.941], [-7.705, 2.681, 9.703], [-6.151, 0.007, 9.727], [-1.57, 2.669, 9.725], [-9.19, 0.025, 9.735], [-3.088, 0.004, 9.766], [-4.634, 2.664, 9.927], [-1.54, 4.447, 10.271], [-9.237, 1.818, 10.332], [-7.64, 4.429, 10.411], [-6.241, 1.743, 10.461], [-4.64, 4.502, 10.476], [-3.043, 1.755, 10.509], [-0.544, 4.866, 12.274], [-0.206, 2.484, 12.661], [-7.081, 1.281, 12.692], [-7.218, 3.911, 12.735], [-4.726, 5.121, 12.771], [-2.521, 1.449, 12.793], [-4.807, 2.574, 13.338], [-2.514, 4.049, 13.759], [-9.253, 1.167, 14.66], [-9.244, 3.825, 14.853], [-6.88, 2.562, 15.181], [-6.854, 5.22, 15.239], [-4.494, 1.19, 15.561], [-4.491, 3.887, 15.63], [-2.086, 5.214, 16.106], [-2.095, 2.486, 16.086], [-8.806, 5.241, 17.134], [-8.833, 2.548, 17.242], [-6.406, 3.887, 17.668], [-6.407, 1.234, 17.654], [-4.026, 2.543, 18.056], [-4.012, 5.22, 18.086], [-1.652, 1.219, 18.545], [-1.654, 3.889, 18.506], [-8.346, 1.218, 19.694], [-8.354, 3.866, 19.667], [-5.987, 2.532, 20.126], [-5.985, 5.21, 20.157], [-3.634, 1.198, 20.556], [-3.629, 3.871, 20.513], [-1.198, 5.214, 20.981], [-1.19, 2.579, 21.031], [-7.902, 5.191, 22.081], [-7.89, 2.504, 22.138]]}}], "notes_on_the_results": {"notes": ["the search could add or remove atoms at the chemical potentials given, as if from a reservoir, and the interface energy includes what that gained; had the two crystals been their only source, with pure elements left over, the same cells would give 2.10 J/m², or less if those elements reacted in turn"]}, "run_times": ["structure search with the learned potential PET-MAD, 3 runs (148 to 160 atoms): 919 to 1,158 s each on 16 vCPUs (AMD EPYC).", "r²SCAN relaxation in our DFT code (148 atoms): 187 s on 16 vCPUs (AMD EPYC).", "r²SCAN single point in our DFT code (148 atoms): 670 s on 16 vCPUs (AMD EPYC)."]}